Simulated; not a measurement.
{"formula": "C12H15Cl2O4P", "space_group": "P2_1", "property": "orbital make-up of the electronic states", "method": {"name": "r²SCAN+rVV10, with Löwdin's projections of the states", "program": "our DFT code", "known_error": "In our tests on 61 crystals, our DFT code and VASP agreed within 0.05 eV on a centre and 1 point on a share nine times in ten, but another choice of orbitals often changes a share by 10 to 60% of itself, and typically moves a centre by 0.1 eV, or by 0.3 for an early metal's d and 0.7 for a metal's p."}, "notes": ["Our DFT code projects the states on free atoms' orbitals, made orthogonal by Löwdin's method, and our own script averages over energy, so counts and shares are approximate.", "A shell's centre is the mean energy of the middle 80% of its filled states, over all its element's atoms, and its marks are the means around their 10% and 90% points. Its count includes its share of the bonds, so a formally empty shell has one too.", "Energies are from the valence-band top, and states are counted down to −12 eV. A shell may have gaps between its marks, so its centre is a mean and needn't be a level. Weight in a distant band can pull a mark far out, and the centre too.", "The shares of the highest filled and the lowest empty state are means over any states that are degenerate with them. Those within 0.3 eV can differ, since a flatter band nearby can outweigh that state.", "The rest of the states lies in shells that aren't named, such as most elements' outer s, or in no orbital, as between the atoms.", "The remaining notes are on the crystal's structure and ground state.", "In a crystal of molecules, the gap in r²SCAN+rVV10 was typically 35 to 45% narrower than by G₀W₀ in our tests."], "caution": "Some of these results are doubtful; see the notes after them.", "structure": {"cell": {"a": 6.932, "b": 9.623, "c": 10.419, "beta": 93.49}, "sites": [["C", "2a", 0.0147, 0, 0.3819], ["C", "2a", 0.0355, 0.5859, 0.7358], ["C", "2a", 0.0692, 0.2376, 0.0953], ["C", "2a", 0.1069, 0.1644, 0.2087], ["C", "2a", 0.1146, 0.7305, 0.9655], ["C", "2a", 0.2201, 0.5862, 0.7971], ["C", "2a", 0.2287, 0.9336, 0.6846], ["C", "2a", 0.2609, 0.6552, 0.9127], ["C", "2a", 0.311, 0.1395, 0.8234], ["C", "2a", 0.3736, 0.0502, 0.712], ["C", "2a", 0.3909, 0.1369, 0.5908], ["C", "2a", 0.4305, 0.4826, 0.2533], ["H", "2a", 0.0955, 0.4193, 0.6096], ["H", "2a", 0.18, 0.2993, 0.0537], ["H", "2a", 0.1891, 0.8412, 0.4015], ["H", "2a", 0.1722, 0.1902, 0.8006], ["H", "2a", 0.2046, 0.8768, 0.7724], ["H", "2a", 0.2509, 0.1656, 0.2553], ["H", "2a", 0.2765, 0.8614, 0.6123], ["H", "2a", 0.2956, 0.0749, 0.9086], ["H", "2a", 0.3192, 0.5611, 0.2327], ["H", "2a", 0.4047, 0.6518, 0.9591], ["H", "2a", 0.383, 0.4175, 0.3314], ["H", "2a", 0.418, 0.2204, 0.8465], ["H", "2a", 0.4514, 0.0767, 0.5144], ["H", "2a", 0.4409, 0.4177, 0.1678], ["H", "2a", 0.4799, 0.2287, 0.6103], ["P", "2a", 0.0144, 0.0988, 0.5316], ["O", "2a", 0.0388, 0.9868, 0.6419], ["O", "2a", 0.1622, 0.683, 0.4582], ["O", "2a", 0.2012, 0.9399, 0.3767], ["O", "2a", 0.2031, 0.1911, 0.5415], ["Cl", "2a", 0.1657, 0.8213, 0.107], ["Cl", "2a", 0.411, 0.5024, 0.7298]], "relaxed_in": "r²SCAN+rVV10", "starting_structure": "a measured one from the Crystallography Open Database"}, "values": {"filled_shells": {"C 2p": {"electrons_per_atom": 2.8, "centre_eV": -4.59, "lower_mark_eV": -8.7, "upper_mark_eV": -1.1}, "H 1s": {"electrons_per_atom": 0.7, "centre_eV": -5.05, "lower_mark_eV": -10.2, "upper_mark_eV": -2.1}, "P 3p": {"electrons_per_atom": 1.3, "centre_eV": -5.78, "lower_mark_eV": -9.7, "upper_mark_eV": -1.9}, "O 2p": {"electrons_per_atom": 4.7, "centre_eV": -3.5, "lower_mark_eV": -7.5, "upper_mark_eV": -1.0}, "Cl 3p": {"electrons_per_atom": 5.0, "centre_eV": -2.87, "lower_mark_eV": -6.1, "upper_mark_eV": -1.0}}, "shares_within_0.3_eV_of_the_valence_band_top_percent": {"C 2p": 53, "O 2p": 20, "Cl 3p": 18, "H 1s": 3, "P 3p": 2, "the rest": 4}, "shares_within_0.3_eV_of_the_conduction_band_bottom_percent": {"C 2p": 84, "Cl 3p": 3, "H 1s": 1, "O 2p": 1, "P 3p": 1, "the rest": 9}, "shares_of_the_highest_filled_state_percent": {"C 2p": 51, "O 2p": 24, "Cl 3p": 17, "H 1s": 3, "P 3p": 2, "the rest": 4}, "shares_of_the_lowest_empty_state_percent": {"C 2p": 83, "H 1s": 2, "O 2p": 2, "P 3p": 1, "Cl 3p": 1, "the rest": 10}}, "ground_state": {"method": "r²SCAN+rVV10", "program": "our DFT code", "energy_above_hull_meV_per_atom": 179, "magnetic_order": "none"}, "notes_on_the_results": {"notes": ["What a shell has below the lowest energy that is counted, as in the 2s bands of N, O and F, is left out, so its count can be short. That limit may run through a band here, so the marks and centres of H 1s may depend on it.", "The remaining notes are on the crystal's structure and ground state.", "Its volume ends 7% smaller than in the measured structure from which it began. The calculation leaves out thermal and zero-point expansion."]}, "run_times": {"this_property": ["Our DFT code, r²SCAN+rVV10 single point with density of states (68 atoms, 36 k-points, 288-point k-mesh for the density of states): 3.6 min on 16 vCPUs (AMD EPYC)."]}}